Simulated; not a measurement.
{"formula": "MoSeS", "space_group": "P-3m1", "property": "point defect", "of": {"defect": "Re on Mo's site"}, "method": {"name": "r²SCAN+rVV10 supercell at one k-point, searched from several starting structures in PBEsol, corrected for its size, and set against HSE06's band edges", "program": "VASP 6.6.1, with our DFT code for the band edges and the permittivity, and pydefect 0.10.1 for the correction", "known_error": "Twenty donors' levels were 0.15 eV from measured ones on average, but the seven deeper than 0.1 eV were 0.4 off and the worst 1.4; formation energies were 0.5 eV off for Schottky and Frenkel pairs, nearly all in halides, and a like calculation of neutral oxygen vacancies was 0.8 eV off."}, "notes": ["Charges from +3 to −1 were calculated, in a supercell of 54 atoms whose images lie 9.7 Å apart. There, at one mean-value k-point, away from Γ, VASP relaxed 18 defect structures with PBEsol, and then, with r²SCAN+rVV10, the best at each charge that the defect held. A relaxation stops, often at its first step in the second functional, once it is predicted to gain under 4 meV more in the first or 8 meV in the second, and that gain is counted. One that runs out of steps may have up to 50 meV left. The size correction (after Kumagai and Oba) uses a static permittivity of 6.1 to 15.8 by axis.", "Where Re has a partly filled d or f shell, its levels are less sure, since r²SCAN misplaces such a shell.", "Each charge's spin was chosen at a k-point that splits degenerate levels, and in PBEsol unless another came close there, so a higher one may be the true one. Only the nearest neighbours are listed, so longer bonds may be left out.", "Spin–orbit coupling is left out, though it is strong in the 5d shell of Re, so any level or spin that involves that shell is less sure."], "caution": "Some of these results are doubtful; see the notes after them.", "values": {"host_band_gap_eV": 1.29, "stable_charges": null, "transition_levels": [{"charges": "+1/0", "above_valence_band_eV": null, "below_conduction_band_eV": null}, {"charges": "0/-1", "above_valence_band_eV": null, "below_conduction_band_eV": null}], "formation_energy_with_fermi_level_at_valence_band_top_eV": {"+1": 0.18, "0": null, "-1": 2.22}, "formation_energy_with_fermi_level_in_mid_gap_eV": null, "growth_for_these_energies": {"favours_the_defect": "most", "chemical_potentials_from_elements_at_0_K_eV": {"Re": -0.23, "Mo": -1.11}, "in_equilibrium_with": ["the phases into which the crystal would decompose, in its place", "solid MoS₂ from the Materials Project", "solid Mo₃Se₄S₂ from our own calculations", "solid Re₂Se₃S from OQMD"]}, "unpaired_electrons": {"+1": 0, "0": 1, "-1": 0}}, "structure": {"cell": {"a": 3.241, "c": 12.871}, "sites": [["Mo", "2c", 0, 0, 0.2375], ["Se", "2d", "1/3", "2/3", 0.3688], ["S", "2d", "1/3", "2/3", 0.1193]], "relaxed_in": "r²SCAN+rVV10", "starting_structure": "a calculated one from the Materials Project"}, "ground_state": {"method": "r²SCAN+rVV10", "program": "our DFT code", "energy_above_hull_meV_per_atom": 16, "magnetic_order": "none"}, "notes_on_the_results": {"notes": ["Aligned by the mean electrostatic potential, HSE06's valence-band top lies 0.25 eV below r²SCAN+rVV10's, and its conduction-band bottom 0.19 eV above r²SCAN+rVV10's, whose gap is 0.86 eV with the supercell's settings. Unless it is said below, a deep level stays put while those edges move, so its depth changes by that edge's shift.", "The charges' crossing (+1/−1) lies 1.02 eV above the valence-band top.", "At a charge of +1, it has 3 S at 2.39 Å and 3 Se at 2.51 Å, where Mo had 3 S at 2.41 Å and 3 Se at 2.52 Å. At a charge of −1, it has 3 S at 2.34 to 2.41 Å and 3 Se at 2.47 to 2.55 Å, where Mo had 3 S at 2.41 Å and 3 Se at 2.52 Å, and lies 0.3 Å off the site. At a charge of 0 the defect has the localised electron. 32% of its orbital is on one Re, with 37% in all on three Mo, up to 5.5 Å away. The Re's 3 bonds to S, of 2.39 Å, shorten by between 0.00 and 0.03 Å, and its 3 bonds to Se, of 2.51 Å, change by between −0.02 and +0.02 Å.", "These energies put the crystal 16 meV per atom above its competing phases of other formulas, which is within the functional's error, so it is taken as level with them, which narrows the chemical potentials' range or fixes them.", "The following capture's numbers are only for information, and aren't settled, since the energy of one of its two charges isn't. At a charge of 0 the defect can capture a hole from the valence-band top, which frees 0.80 eV. The atoms then move, by 2.2 amu^½ Å in mass-weighted distance, and give 0.17 eV to phonons, so the emission peaks at 0.62 eV. By the forces that set off that motion, the phonons' mean energy is 24 meV, and so the Huang–Rhys factor is 7.4. That makes the band 0.15 eV wide at half its height in the cold, and 0.23 eV at 300 K. The two states' parabolas cross 0.56 eV up, which is the classical barrier to capture without light. Any error in HSE06's gap passes into these energies.", "At a charge of 0 the electron is loosely trapped. In our tests such ones came out up to 1.1 eV deeper than in HSE06, so that charge's energy and levels aren't settled. That charge may be the lowest in mid-gap, so the energy there isn't settled.", "These numbers aren't settled, and are only for information. The charges that came out stable are +1, 0 and −1. With the Fermi level at the valence-band top, the formation energy came out at 0.98 eV at a charge of 0. A localised carrier's energy is from an orbital of the distorted cell without it, and moves with its band edge from r²SCAN to HSE06. Counted from the valence-band top, the runs put the level (+1/0) at 0.80 eV and the level (0/−1) at 1.25 eV. In mid-gap the formation energy came out at 0.83 eV.", "The remaining notes are on the crystal's structure and ground state.", "At its size, the gap in r²SCAN+rVV10 is typically 20 to 40% too narrow, by our tests, and can be under half the real one."]}, "run_times": {"this_property": ["Our DFT code, r²SCAN single point, 2 runs (6 atoms): 4 s (98 k-points) and 16 s (432 k-points) on 4 vCPUs.", "Our DFT code, r²SCAN single point with band energies, 4 runs (6 atoms, 225 k-points): from 3 s (bands at 21 k-points) to 8 s (bands at 31 k-points) on 4 vCPUs, summing to 25 s.", "Our DFT code, HSE06 single point with band energies (6 atoms, 225 k-points, bands at 3 k-points): 1.7 min on 16 vCPUs (Intel Xeon).", "Our DFT code, HSE06 single point (6 atoms, 225 k-points): 18 s on 16 vCPUs (AMD EPYC).", "Our DFT code, r²SCAN DFPT Γ-point phonons, permittivity and Born charges with their ground state (6 atoms, 225 k-points, further k-points of its own for the field's response): 49 s on 4 vCPUs (Intel Xeon 6975P-C).", "pydefect, finite-size charge corrections, 22 runs: 2 to 3 s each on 4 vCPUs, summing to 63 s.", "Its runs, timed or not, include those on the perfect crystal, and any on an element, but not those behind its hull of competing phases."]}}